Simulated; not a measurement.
{"formula": "Fe5Al2", "space_group": "R-3m", "property": "plasma frequency and Fermi velocity", "method": {"name": "r²SCAN", "program": "The DFT code and BoltzTraP2 26.3.1", "known_error": "In our tests on 28 metals, its plasma frequencies missed the measured ones by 13% in the median and were mostly too high, most of all in the magnets Fe and FeSn, at 1.7 and 2.6 times the measured."}, "notes": ["BoltzTraP2 interpolated the bands from 5538 irreducible k-points. The sums over the Fermi surface are at 300 K, without spin–orbit coupling. The plasma frequency is Drude's, unscreened. All electrons are taken to have one mean free path λ, which isn't calculated. Correlations that make electrons heavier are left out.", "These are the figures of the magnetic order that is given, and can change much with that order.", "The remaining notes are on the crystal's structure and ground state.", "r²SCAN puts the magnetic metals Cr, Fe and Co too low in energy beside many of their compounds, so one that has been made can seem unstable, most of all where that element is among its competing phases.", "r²SCAN can give a metal moments that are too large, or that the real one lacks, and can choose the wrong order."], "values": {"plasma_frequency_eV": 5.91, "rms_fermi_velocity_1e5_m_per_s": 4.59, "resistivity_times_mean_free_path_1e-16_ohm_m2": 9.19, "lowest_plasma_frequency_eV": 5.53, "highest_plasma_frequency_eV": 6.1, "resistivity_times_mean_free_path_along_best_axis_1e-16_ohm_m2": 9.04, "resistivity_times_mean_free_path_along_worst_axis_1e-16_ohm_m2": 9.27, "spin_polarisation_of_current_percent": 77}, "structure": {"cell": {"a": 4.098, "c": 17.592}, "sites": [["Fe", "3a", 0, 0, 0], ["Fe", "6c", 0, 0, 0.1472], ["Fe", "6c", 0, 0, 0.285], ["Al", "6c", 0, 0, 0.4249]], "relaxed_in": "r²SCAN", "starting_structure": "a guess, made by putting other elements into another crystal's structure, and relaxing or resizing it with learned potentials"}, "ground_state": {"method": "r²SCAN", "program": "dft", "energy_above_hull_meV_per_atom": 17, "magnetic_order": "ferromagnetic"}, "notes_on_the_results": {"notes": ["The plasma frequency is 6.10 eV in the ab plane and 5.53 along c, with a root mean square of 5.91.", "The resistivity times λ is 9.27 × 10⁻¹⁶ Ω m² in the ab plane and 9.04 along c, with a harmonic mean of 9.19.", "The mean plasma frequency is 5.56 eV for the majority spin and 2.01 eV for the minority spin, which add in squares. In these sums the two spins have 0.17 and 0.60 states per eV and atom, with root-mean-square velocities of 9.17 and 1.76 × 10⁵ m/s. With one relaxation time, the current's spin polarisation is 77%, in favour of the majority spin."]}, "run_times": {"this_property": ["r²SCAN single point with band energies, 20 runs (7 atoms, 1,323 k-points, spin-polarised): from 9 s (bands at 320 k-points) to 15 s (bands at 616 k-points) on 16 vCPUs (AMD EPYC), summing to 3.9 min.", "BoltzTraP2, band interpolation and Boltzmann transport, 4 runs (7 atoms, 9 bands): from 16 s (663 irreducible k-points) to 28 s (1,794 irreducible k-points) on 4 vCPUs (AMD EPYC), summing to 87 s.", "BoltzTraP2, band interpolation and Boltzmann transport (7 atoms, 9 bands, 5,538 irreducible k-points): 2.1 min on 32 vCPUs (AMD EPYC).", "Together these used 2.2 vCPU-hours."]}}